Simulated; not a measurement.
{"formula": "Zr6AgO", "space_group": "P-1", "property": "orbital make-up of the electronic states", "method": {"name": "r²SCAN, with Löwdin's projections of the states", "program": "our DFT code", "known_error": "In our tests on 61 crystals, our DFT code and VASP agreed within 0.05 eV on a centre and 1 point on a share nine times in ten, but another choice of orbitals often changes a share by 10 to 60% of itself, and typically moves a centre by 0.1 eV, or by 0.3 for an early metal's d and 0.7 for a metal's p."}, "notes": ["Our DFT code projects the states on free atoms' orbitals, made orthogonal by Löwdin's method, and our own script averages over energy, so counts and shares are approximate.", "A shell's centre is the mean energy of the middle 80% of its filled states, over all its element's atoms, and its marks are the means around their 10% and 90% points. Its count includes its share of the bonds, so a formally empty shell has one too.", "What a shell has below the lowest energy that is counted, as in the 2s bands of N, O and F, is left out, so its count can be short.", "Energies are from the Fermi level, and states are counted down to −12 eV. A shell may have gaps between its marks, so its centre is a mean and needn't be a level. Weight in a distant band can pull a mark far out, and the centre too.", "Densities of states are of both spins, and are converged to about 5%, except beside narrow peaks and in dips. Those at the Fermi level are averaged over about 0.1 eV, so beside a steep edge they take in its tail.", "The rest of the states lies in shells that aren't named, such as most elements' outer s, or in no orbital, as between the atoms. Most metals' empty p shells aren't projected on, so their neighbours' counts and shares take in part of that weight."], "structure": {"cell": {"a": 5.105, "b": 5.803, "c": 5.933, "alpha": 98.6, "beta": 112.98, "gamma": 89.57}, "sites": [["Zr", "2i", 0.0939, 0.6228, 0.2534], ["Zr", "2i", 0.2757, 0.1719, 0.5264], ["Zr", "2i", 0.4328, 0.7067, 0.8468], ["Ag", "1a", 0, 0, 0], ["O", "1h", 0.5, 0.5, 0.5]], "relaxed_in": "r²SCAN", "starting_structure": "a calculated one from the Alexandria database"}, "values": {"filled_shells": {"Zr 4d": {"electrons_per_atom": 3.0, "centre_eV": -1.48, "lower_mark_eV": -4.4, "upper_mark_eV": -0.3}, "Ag 4d": {"electrons_per_atom": 9.7, "centre_eV": -5.38, "lower_mark_eV": -5.6, "upper_mark_eV": -4.9}, "O 2p": {"electrons_per_atom": 4.8, "centre_eV": -7.06, "lower_mark_eV": -7.2, "upper_mark_eV": -5.6}}, "states_at_the_fermi_level_per_eV_per_atom": 0.85, "mean_states_per_eV_per_atom_in_ranges_from_the_fermi_level": {"−1.5 to 0 eV": 0.98, "−0.3 to 0 eV": 0.93, "0 to 0.3 eV": 0.89, "0 to 1.5 eV": 0.84}, "shares_at_the_fermi_level_percent": {"Zr 4d": 83, "Ag 4d": 2, "the rest": 14}, "states_at_the_fermi_level_per_eV_per_atom_of_its_element": {"Zr 4d": 0.94, "Ag 4d": 0.13, "O 2p": 0.034}}, "ground_state": {"method": "r²SCAN", "program": "our DFT code", "energy_above_hull_meV_per_atom": 109, "magnetic_order": "none"}, "notes_on_the_results": {"notes": ["Within 1.5 eV of the Fermi level the density of states, per eV and atom and averaged over about 0.1 eV, is highest (1.17) at −1.40 eV. Within 1.5 eV of the Fermi level it is lowest (0.66) at +0.85 eV."]}, "run_times": {"this_property": ["Our DFT code, r²SCAN single point with density of states (8 atoms, 336 k-points, 2,016-point k-mesh for the density of states): 83 s on 16 vCPUs (Intel Xeon)."]}}